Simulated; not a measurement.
{"formula": "Ba2SrB6O12", "space_group": "R-3c", "property": "Seebeck coefficient against doping and temperature", "of": {"carriers": "holes"}, "method": {"name": "Boltzmann equation at a constant relaxation time, on HSE06's bands with spin–orbit coupling, as our own script fitted them to its levels and r²SCAN's", "program": "The DFT code and BoltzTraP2 26.3.1", "known_error": "In our only tests with gaps over 1 eV in r²SCAN, on three oxides and TiCoSb, whose gaps reach 2.2 eV, it fell short of all 14 measured coefficients, typically by a third. Our checks add no k-points between the lines that a note describes, so a value can occasionally be off by several times what they show, above all where many bands cross near an edge, as in a supercell."}, "notes": ["Each mass is that of one parabolic band with as many holes and the same conductivity or Seebeck coefficient.", "While one sign of carrier conducts, the coefficient depends on how the relaxation time changes with energy, and not on its length. The second set of values has scattering in proportion to the density of states, which in doped crystals missed measurements by more, nearly always falling short, and sometimes had the wrong sign.", "The highest power factor is sought among the dopings of 10¹⁷ to 10²¹ per cm³ that give the coefficient the carriers' own sign, and leave the Fermi level within 0.5 eV of the gap.", "Doping only moves the Fermi level in the static crystal's bands, which is crude at 10²¹ per cm³. Phonon drag and polarons are left out, and whether the crystal can be so doped or so heated isn't calculated.", "The remaining notes are on the crystal's structure and ground state.", "The gap in r²SCAN is typically 20 to 30% too narrow, by our tests."], "caution": "Some of these results are doubtful; see the notes after them.", "structure": {"cell": {"a": 7.206, "c": 37.129}, "sites": [["Ba", "12c", 0, 0, 0.148], ["Sr", "6a", 0, 0, 0.25], ["B", "36f", 0.0398, 0.2146, 0.4599], ["O", "36f", 0.0063, 0.2612, 0.7954], ["O", "36f", 0.0381, 0.2077, 0.5412]], "relaxed_in": "r²SCAN", "starting_structure": "a guess, made by putting other elements into another crystal's structure, and relaxing or resizing it with learned potentials"}, "values": {"net_doping_per_cm3": [1e+18, 1e+19, 1e+20, 1e+21], "seebeck_coefficient_microvolt_per_K": {"300 K": [715, 517, 318, 114], "600 K": [752, 554, 354, 151], "900 K": [774, 575, 376, 174]}, "seebeck_coefficient_with_scattering_by_density_of_states_microvolt_per_K": {"300 K": [708, 510, 310, 105], "600 K": [745, 546, 347, 143], "900 K": [767, 569, 370, 167]}, "seebeck_coefficient_by_axis_microvolt_per_K": {"a": {"300 K": [715, 516, 317, 114], "600 K": [751, 552, 353, 149], "900 K": [772, 573, 374, 171]}, "c": {"300 K": [746, 548, 350, 155], "600 K": [818, 619, 421, 225], "900 K": [854, 655, 457, 258]}}, "conductivity_over_relaxation_time_1e18_per_ohm_m_s": {"300 K": [0.01, 0.1, 1.0, 9.3], "600 K": [0.0078, 0.078, 0.77, 6.9], "900 K": [0.0059, 0.059, 0.58, 5.2]}, "conductivity_over_relaxation_time_by_axis_1e18_per_ohm_m_s": {"a": {"300 K": [0.015, 0.15, 1.5, 14], "600 K": [0.012, 0.12, 1.1, 10], "900 K": [0.0086, 0.086, 0.85, 7.6]}, "c": {"300 K": [0.00034, 0.0034, 0.034, 0.37], "600 K": [0.00039, 0.0039, 0.039, 0.4], "900 K": [0.00041, 0.0041, 0.041, 0.42]}}, "fermi_level_below_the_valence_band_top_eV": {"300 K": [-0.16, -0.11, -0.04, 0.04], "600 K": [-0.37, -0.25, -0.13, 0.01], "900 K": [-0.59, -0.41, -0.23, -0.04]}, "conductivity_mass_in_electron_masses": {"300 K": [2.8, 2.8, 2.8, 3.0], "600 K": [3.6, 3.6, 3.6, 4.1], "900 K": [4.8, 4.8, 4.8, 5.4]}, "seebeck_mass_in_electron_masses": {"300 K": [5.6, 5.6, 5.4, 4.2], "600 K": [3.7, 3.7, 3.6, 3.1], "900 K": [2.9, 2.9, 2.9, 2.5]}, "highest_power_factor_over_relaxation_time_1e10_W_per_m_K2_s": {"300 K": 15, "600 K": 17, "900 K": 16}, "doping_at_that_power_factor_per_cm3": {"300 K": 5e+20, "600 K": 6e+20, "900 K": 8e+20}, "seebeck_coefficient_at_that_power_factor_microvolt_per_K": {"300 K": 183, "600 K": 196, "900 K": 198}, "gap_of_these_bands_eV": 6.49}, "ground_state": {"method": "r²SCAN", "program": "dft", "energy_above_hull_meV_per_atom": 2, "magnetic_order": "none"}, "notes_on_the_results": {"notes": ["The bands are r²SCAN's, corrected by a fit to HSE06's own levels at 34 k-points. Near the edges the fit misses a point that is left out of it by about 4 meV, on average.", "The bands have a gap of 6.49 eV, against a gap of 5.37 eV in r²SCAN with spin–orbit coupling.", "The sums count the calculated bands' states within 1.2 eV of the band edges, with BoltzTraP2's limit on the Fermi function's argument (fd._FD_XMAX) set to 60. For the second set, our script finds the mean squared velocity at each energy in bins of 0.005 meV, on up to eight randomly shifted k-meshes.", "BoltzTraP2 interpolated the bands from 162 k-points that symmetry leaves distinct, and misses further points near the edges by about 2 meV. The crystal's lattice planes lie up to 12.4 Å apart, so each k-point near a band edge was put on a line of 12 across the zone, at right angles to those planes. As a check, the sums were repeated with lines of half as many, and with a Fourier series that is smoother from one line to the next, each time with other random shifts. That changes the given tables of Seebeck coefficients and conductivities by 5% or less, with a coefficient's size taken as at least 86 μV/K and at most 500.", "The values without an axis are for grains of all orientations side by side. It can conduct under 5% as well along c as it does at best, so the coefficient there is of little use."]}, "run_times": {"this_property": ["r²SCAN+SOC single point with band energies, 5 runs (42 atoms, 25 k-points): from 22 s (bands at 23 k-points) to 79 s (bands at 38 k-points) on 16 vCPUs, summing to 3.4 min.", "Gaussian-process model of a hybrid's correction to the bands, 3 runs: 1 s each on 4 vCPUs (AMD EPYC), summing to 3 s.", "HSE06+SOC single point with band energies, 5 runs (42 atoms, 16 k-points, bands at 6 k-points, light settings): 4.0 to 13 min each on 16 vCPUs, summing to 41 min.", "r²SCAN+SOC single point with band energies, 2 runs (42 atoms, 25 k-points): 95 s (bands at 49 k-points) and 2.7 min (bands at 48 k-points) on 16 vCPUs (Intel Xeon).", "BoltzTraP2, band interpolation and Boltzmann transport, 3 runs (42 atoms, 23 bands): from 13 s (114 irreducible k-points) to 18 s (162 irreducible k-points) on 4 vCPUs (AMD EPYC), summing to 48 s.", "Together these used 13 vCPU-hours."]}}